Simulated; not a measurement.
{"formula": "PdGa2Sn", "space_group": "P2_1/m", "property": "optical response and colour of a metal", "method": {"name": "r²SCAN", "program": "dft", "known_error": "In our tests on 21 metals, its reflectance near 633 nm missed the measured one by 4 percentage points in the median, but by 19 to 28 in copper, TiN and AuAl₂, and in an earlier test by 38 in VN."}, "notes": ["The spectrum is that of independent particles, without local fields or spin–orbit coupling. The free electrons' damping isn't calculated, but taken as 0.1 eV. The transitions between bands are smeared by 0.1 eV, and their lifetimes, which would smooth peaks and dips, are left out.", "A reflectance is a flat surface's at normal incidence, and the colour is that of its mirror reflection in daylight. They and ε are means over polarisations. The film is free-standing and has that mean ε, and the sunlight is AM1.5G. The sphere is far smaller than the wavelength, and a value for a range is a mean over photon energy.", "The lowest plasmon is taken as the first energy at which ε₁ rises through zero with an ε₂ under 2, or under 5 if that zero is sharp. The strongest peak of energy loss can lie far higher. Over 8 eV ε₁ often grazes zero, so the plasmon can be many eV wide, and another zero could have counted. Its energy hasn't been tested against measurement.", "The remaining notes are on the crystal's structure and ground state.", "r²SCAN puts grey tin, the reference for Sn, about 0.1 eV per atom too far below white tin, the metal (against the real difference in Mehl et al., arXiv:2010.07168). So a metal's formation energy can be about 0.1 eV too high for each Sn atom, as our fit to measured intermetallics also finds, with a wide scatter. That changes its energy above the hull only where elemental Sn is a competing phase."], "caution": "The crystal's structure or ground state is in some doubt; see the notes after the results.", "values": {"unscreened_plasma_energy_of_free_electrons_eV": 6.61, "least_unscreened_plasma_energy_over_polarisations_eV": 5.94, "polarisation_of_plasmon_and_onset": "in the direction in which the crystal conducts best", "lowest_plasmon_eV": 14.16, "interband_onset_eV": null, "reflectance_percent": {"450 nm": 72, "550 nm": 73, "633 nm": 73, "650 nm": 73}, "permittivity_at_633_nm": {"ε1": -19, "ε2": 32}, "interband_ε2": {"0.5 eV": 72, "0.75 eV": 62, "1 eV": 57, "1.25 eV": 47, "1.5 eV": 41, "2 eV": 30, "3 eV": 13, "5 eV": 6.4}, "plasmonic_quality_−ε1/ε2_at_633_nm": 0.61, "colour_CIELAB": {"L*": 88, "a*": 1, "b*": 1, "C*": 1}, "sunlight_absorbed_by_an_opaque_piece_percent": 26, "daylight_through_a_10_nm_film_percent": 14, "width_of_hyperbolic_range_eV": 0.0, "absorption_of_a_small_sphere_in_water_um2_per_um3": {"400 to 700 nm": 9.6, "700 to 1350 nm": 2.7}, "mean_interband_ε2_from_800_to_2500_nm": 54}, "structure": {"cell": {"a": 3.949, "b": 8.165, "c": 4.766, "beta": 103.99}, "sites": [["Pd", "2e", 0.2578, 0.25, 0.4771], ["Ga", "4f", 0.3405, 0.5396, 0.714], ["Sn", "2e", 0.9002, 0.25, 0.9018]], "relaxed_in": "r²SCAN", "starting_structure": "a calculated one from the Alexandria database"}, "ground_state": {"method": "r²SCAN", "program": "dft", "energy_above_hull_meV_per_atom": 143, "magnetic_order": "none"}, "notes_on_the_results": {"notes": ["The free electrons' plasma energy is 6.61 eV (7.6 at 27° from a, 6.1 along b and 5.9 at 13° from c). The plasmon is given for light polarised in the direction in which the crystal conducts best. With the transitions between bands, the lowest plasmon lies at 14.16 eV, where that polarisation's ε₁ rises through zero and ε₂, with the free electrons' part, is 0.66.", "For light polarised in the direction in which the crystal conducts best, the ε₂ of the transitions between bands is already over 1 at 0.3 eV, the lowest energy that is looked at, so no onset is given. A clear window, in which it stays under 1 just above the plasmon, is looked for only where the plasmon lies under 5 eV.", "At 633 nm, depending on the polarisation, the reflectance runs from 70 to 76%, a contrast of 6 points.", "The absorption of a small sphere of it in water has no strong, clear peak between 0.5 and 5 eV, but rises to 80 μm² per μm³ by 5 eV. The sphere's plasmon needs ε₁ near −3.5 and a small ε₂.", "The remaining notes are on the crystal's structure and ground state.", "Started from a learned potential's guess instead, DFT relaxes the crystal into another form, with space group Cmcm and 18.79 Å³ per atom, which is 7 meV per atom lower, and which the energy above the hull doesn't count."]}, "run_times": {"this_property": ["r²SCAN single point with independent-particle optics (8 atoms, 390 k-points, 195-point k-mesh for the optics, 114 bands, k·p interpolation between the k-points): 3.9 min on 4 vCPUs (Intel Xeon)."]}}